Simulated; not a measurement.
{"formula": "RbCdZrF7", "space_group": "Cmcm", "property": "infrared spectrum", "method": {"name": "r²SCAN, from the harmonic vibrations at Γ and the Born charges", "program": "dft", "known_error": "In our tests of r²SCAN on 200 measured infrared and Raman lines of 41 crystals, half of the frequencies were within 1.6% and nine in ten within 7%, soft ones worst, but no intensity was compared with a measurement."}, "notes": ["By symmetry, the optical modes are 9Ag + 8B1g + 3B2g + 7B3g, seen in Raman spectra alone; 8B1u + 10B2u + 8B3u, seen in infrared spectra alone; and 4Au, seen in neither.", "Only a few kinds of bond are examined in naming a mode's motion, so it may also stretch others.", "The lines are at their harmonic, transverse frequencies, and a negative one is imaginary. Stability away from Γ wasn't calculated. Intensities are areas, averaged over directions and for a mole of the formula as it's written. A relative one has the largest as 100, and is null where symmetry forbids the line. Brackets give the direction of the field that is absorbed. Only the main shares of the kinetic energy are given.", "The remaining notes are on the crystal's structure and ground state.", "The gap of a halide in r²SCAN is typically 25 to 35% too narrow, by our tests."], "caution": "Some of these results are doubtful; see the notes after them.", "structure": {"cell": {"a": 6.825, "b": 11.088, "c": 8.524}, "sites": [["Rb", "4a", 0, 0, 0], ["Cd", "4c", 0, 0.3082, 0.25], ["Zr", "4c", 0, 0.6939, 0.25], ["F", "4c", 0, 0.51, 0.25], ["F", "8f", 0, 0.2948, 0.5132], ["F", "8g", 0.1775, 0.8498, 0.25], ["F", "8g", 0.2047, 0.1419, 0.25]], "relaxed_in": "r²SCAN", "starting_structure": "a calculated one from the Materials Project"}, "values": {"infrared_active_lines": 26, "strongest_line_cm-1": null, "as_calculated_for_the_unstable_structure": {"strongest_line_cm-1": 494, "its_intensity_km_per_mol": 741, "total_intensity_km_per_mol": 2839, "highest_polar_longitudinal_frequency_cm-1": 601, "lines": [{"frequency_cm-1": -43, "symmetry": "B3g", "relative_intensity": null, "raman_active": true, "kinetic_energy": "F 99%"}, {"frequency_cm-1": 5, "symmetry": "B1u (∥ c)", "relative_intensity": 0, "raman_active": false, "kinetic_energy": "F 88%"}, {"frequency_cm-1": 43, "symmetry": "Au", "relative_intensity": null, "raman_active": false, "kinetic_energy": "Rb 98%"}, {"frequency_cm-1": 45, "symmetry": "B1g", "relative_intensity": null, "raman_active": true, "kinetic_energy": "Cd 38%, F 32%, Zr 29%"}, {"frequency_cm-1": 46, "symmetry": "B2g", "relative_intensity": null, "raman_active": true, "kinetic_energy": "F 100%"}, {"frequency_cm-1": 50, "symmetry": "B1u (∥ c)", "relative_intensity": 1, "raman_active": false, "kinetic_energy": "F 70%, Rb 29%"}, {"frequency_cm-1": 54, "symmetry": "B3u (∥ a)", "relative_intensity": 5, "raman_active": false, "kinetic_energy": "Rb 77%, F 15%"}, {"frequency_cm-1": 60, "symmetry": "Ag", "relative_intensity": null, "raman_active": true, "kinetic_energy": "F 37%, Cd 36%, Zr 27%"}, {"frequency_cm-1": 74, "symmetry": "B1u (∥ c)", "relative_intensity": 0, "raman_active": false, "kinetic_energy": "Rb 63%, F 33%"}, {"frequency_cm-1": 76, "symmetry": "B2u (∥ b)", "relative_intensity": 7, "raman_active": false, "kinetic_energy": "Rb 74%, F 20%"}, {"frequency_cm-1": 79, "symmetry": "B3g", "relative_intensity": null, "raman_active": true, "kinetic_energy": "Cd 51%, Zr 28%, F 21%"}, {"frequency_cm-1": 84, "symmetry": "B1u (∥ c)", "relative_intensity": 0, "raman_active": false, "kinetic_energy": "Rb 76%"}, {"frequency_cm-1": 94, "symmetry": "Au", "relative_intensity": null, "raman_active": false, "kinetic_energy": "F 98%"}, {"frequency_cm-1": 96, "symmetry": "B2u (∥ b)", "relative_intensity": 0, "raman_active": false, "kinetic_energy": "Rb 98%"}, {"frequency_cm-1": 98, "symmetry": "B2g", "relative_intensity": null, "raman_active": true, "kinetic_energy": "F 100%"}, {"frequency_cm-1": 104, "symmetry": "B3g", "relative_intensity": null, "raman_active": true, "kinetic_energy": "F 93%"}, {"frequency_cm-1": 109, "symmetry": "Au", "relative_intensity": null, "raman_active": false, "kinetic_energy": "F 100%"}, {"frequency_cm-1": 120, "symmetry": "B3u (∥ a)", "relative_intensity": 13, "raman_active": false, "kinetic_energy": "F 73%, Cd 24%"}, {"frequency_cm-1": 124, "symmetry": "Ag", "relative_intensity": null, "raman_active": true, "kinetic_energy": "F 78%, Cd 21%"}, {"frequency_cm-1": 127, "symmetry": "B1g", "relative_intensity": null, "raman_active": true, "kinetic_energy": "F 77%, Cd 20%"}, {"frequency_cm-1": 143, "symmetry": "B2u (∥ b)", "relative_intensity": 5, "raman_active": false, "kinetic_energy": "F 59%, Cd 35%"}, {"frequency_cm-1": 148, "symmetry": "B3u (∥ a)", "relative_intensity": 1, "raman_active": false, "kinetic_energy": "F 94%"}, {"frequency_cm-1": 153, "symmetry": "B1g", "relative_intensity": null, "raman_active": true, "kinetic_energy": "F 99%"}, {"frequency_cm-1": 159, "symmetry": "B3g", "relative_intensity": null, "raman_active": true, "kinetic_energy": "F 59%, Cd 28%"}, {"frequency_cm-1": 166, "symmetry": "B1u (∥ c)", "relative_intensity": 25, "raman_active": false, "kinetic_energy": "Cd 50%, F 48%"}, {"frequency_cm-1": 189, "symmetry": "B2u (∥ b)", "relative_intensity": 1, "raman_active": false, "kinetic_energy": "F 35%, Cd 34%, Zr 29%"}, {"frequency_cm-1": 192, "symmetry": "Au", "relative_intensity": null, "raman_active": false, "kinetic_energy": "F 100%"}, {"frequency_cm-1": 195, "symmetry": "Ag", "relative_intensity": null, "raman_active": true, "kinetic_energy": "Cd 42%, F 33%, Zr 25%"}, {"frequency_cm-1": 199, "symmetry": "B3g", "relative_intensity": null, "raman_active": true, "kinetic_energy": "F 97%"}, {"frequency_cm-1": 202, "symmetry": "B1u (∥ c)", "relative_intensity": 0, "raman_active": false, "kinetic_energy": "F 96%"}, {"frequency_cm-1": 223, "symmetry": "B3u (∥ a)", "relative_intensity": 1, "raman_active": false, "kinetic_energy": "Cd 37%, F 34%, Zr 29%"}, {"frequency_cm-1": 229, "symmetry": "B2g", "relative_intensity": null, "raman_active": true, "kinetic_energy": "F 100%"}, {"frequency_cm-1": 233, "symmetry": "B1g", "relative_intensity": null, "raman_active": true, "kinetic_energy": "F 42%, Cd 37%, Zr 22%"}, {"frequency_cm-1": 252, "symmetry": "B1u (∥ c)", "relative_intensity": 7, "raman_active": false, "kinetic_energy": "Zr 48%, F 40%"}, {"frequency_cm-1": 293, "symmetry": "B3g", "relative_intensity": null, "raman_active": true, "kinetic_energy": "F 57%, Zr 27%, Cd 16%"}, {"frequency_cm-1": 300, "symmetry": "B3u (∥ a)", "relative_intensity": 24, "raman_active": false, "kinetic_energy": "F 82%, Zr 17%"}, {"frequency_cm-1": 302, "symmetry": "B1g", "relative_intensity": null, "raman_active": true, "kinetic_energy": "F 81%, Zr 18%"}, {"frequency_cm-1": 328, "symmetry": "Ag", "relative_intensity": null, "raman_active": true, "kinetic_energy": "F 75%, Zr 24%"}, {"frequency_cm-1": 329, "symmetry": "B2u (∥ b)", "relative_intensity": 25, "raman_active": false, "kinetic_energy": "F 76%, Zr 23%"}, {"frequency_cm-1": 338, "symmetry": "B1g", "relative_intensity": null, "raman_active": true, "kinetic_energy": "F 98%", "motion": "stretches Zr–F"}, {"frequency_cm-1": 338, "symmetry": "B3u (∥ a)", "relative_intensity": 0, "raman_active": false, "kinetic_energy": "F 98%", "motion": "stretches Zr–F"}, {"frequency_cm-1": 379, "symmetry": "Ag", "relative_intensity": null, "raman_active": true, "kinetic_energy": "F 99%", "motion": "stretches Zr–F"}, {"frequency_cm-1": 380, "symmetry": "B2u (∥ b)", "relative_intensity": 1, "raman_active": false, "kinetic_energy": "F 97%", "motion": "stretches Zr–F"}, {"frequency_cm-1": 383, "symmetry": "B3u (∥ a)", "relative_intensity": 31, "raman_active": false, "kinetic_energy": "F 94%"}, {"frequency_cm-1": 383, "symmetry": "B1g", "relative_intensity": null, "raman_active": true, "kinetic_energy": "F 94%"}, {"frequency_cm-1": 411, "symmetry": "Ag", "relative_intensity": null, "raman_active": true, "kinetic_energy": "F 86%", "motion": "stretches Zr–F"}, {"frequency_cm-1": 413, "symmetry": "B3u (∥ a)", "relative_intensity": 53, "raman_active": false, "kinetic_energy": "F 78%, Zr 21%", "motion": "stretches Zr–F"}, {"frequency_cm-1": 416, "symmetry": "B1g", "relative_intensity": null, "raman_active": true, "kinetic_energy": "F 76%, Zr 23%", "motion": "stretches Zr–F"}, {"frequency_cm-1": 418, "symmetry": "B2u (∥ b)", "relative_intensity": 66, "raman_active": false, "kinetic_energy": "F 81%, Zr 18%", "motion": "stretches Zr–F"}, {"frequency_cm-1": 437, "symmetry": "B2u (∥ b)", "relative_intensity": 0, "raman_active": false, "kinetic_energy": "F 100%"}, {"frequency_cm-1": 450, "symmetry": "Ag", "relative_intensity": null, "raman_active": true, "kinetic_energy": "F 100%"}, {"frequency_cm-1": 475, "symmetry": "Ag", "relative_intensity": null, "raman_active": true, "kinetic_energy": "F 93%", "motion": "stretches Zr–F"}, {"frequency_cm-1": 494, "symmetry": "B1u (∥ c)", "relative_intensity": 100, "raman_active": false, "kinetic_energy": "F 80%, Zr 20%", "motion": "stretches Zr–F"}, {"frequency_cm-1": 509, "symmetry": "B3g", "relative_intensity": null, "raman_active": true, "kinetic_energy": "F 74%, Zr 26%", "motion": "stretches Zr–F"}, {"frequency_cm-1": 541, "symmetry": "B2u (∥ b)", "relative_intensity": 12, "raman_active": false, "kinetic_energy": "F 98%", "motion": "stretches Zr–F"}, {"frequency_cm-1": 579, "symmetry": "B2u (∥ b)", "relative_intensity": 0, "raman_active": false, "kinetic_energy": "F 100%", "motion": "stretches Zr–F"}, {"frequency_cm-1": 588, "symmetry": "Ag", "relative_intensity": null, "raman_active": true, "kinetic_energy": "F 100%", "motion": "stretches Zr–F"}]}}, "ground_state": {"method": "r²SCAN", "program": "dft", "energy_above_hull_meV_per_atom": 2, "magnetic_order": "none"}, "notes_on_the_results": {"notes": ["No line or strength counts as a value, since the structure is unstable.", "The Born charges, as means over directions and each element's atoms, are 1.25 for Rb, 2.49 for Cd, 4.59 for Zr and −1.19 for F. A line's dipole needn't follow from the mean Born charges, since their principal values run from −2.38 to −0.62 for F.", "An imaginary frequency means that in r²SCAN the crystal would distort along that vibration. Moving the atoms along the vibration at 43i cm⁻¹ would lower the space group to C2/m.", "The polar mode at 5 cm⁻¹ is so soft that a small error in the forces would move it far."]}, "run_times": {"this_property": ["r²SCAN DFPT Γ-point phonons, permittivity and Born charges with their ground state (20 atoms, 36 k-points, further k-points of its own for the field's response): 31 s on 16 vCPUs (AMD EPYC)."]}}